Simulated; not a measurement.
{"material": "amorphous Si₆₈B₂₂Mg₁₀ oxide", "nominal_atomic_percent": {"B": 7.89, "Mg": 3.58, "O": 64.16, "Si": 24.37}, "how_its_cells_were_made": "The learned potential PET-MAD-S 1.6 cooled 6 melts of about 101 atoms (starting temperature 4300 to 4500 K) at 120 K/ps, with its pressure corrected to DFT's, to 45% of their starting temperature, and then to 300 K in a few ps. VASP, in r²SCAN+rVV10 without spin, then relaxed each glass's atoms and volume at 0 K. Springs kept the hot anions from pairing. So fast a quench leaves more disorder than a real glass has, and the composition may really crystallise or unmix.", "cell": "Number 3 of 6. One cell's values scatter about the glass's.", "atoms_in_the_cell": {"B": 8, "Mg": 4, "O": 64, "Si": 24}, "structure": {"method": "A learned potential's quench, last relaxed in r²SCAN+rVV10 by our DFT code.", "cubic_cell_side_angstrom": 11.179, "positions_angstrom": {"B": [[7.45, 7.76, 3.5], [2.1, 2.61, 4.04], [5.47, 7.38, 9.35], [0.64, 0.27, 8.61], [9.36, 5.19, 0.69], [3.31, 8.7, 4.36], [6.82, 0.97, 5.18], [0.13, 8.17, 2.9]], "Mg": [[11.07, 3.31, 2.59], [3.98, 10.66, 2.08], [4.13, 9.51, 10.67], [2.14, 2.4, 1.02]], "O": [[4.23, 7.93, 3.78], [8.45, 6.81, 3.41], [8.91, 6.43, 0.38], [10.21, 4.95, 4.51], [6.46, 6.87, 8.51], [3.0, 10.0, 3.92], [1.85, 3.13, 2.82], [0.4, 7.6, 4.11], [4.77, 11.17, 0.21], [7.54, 0.76, 6.33], [11.05, 3.14, 9.36], [1.6, 3.96, 7.62], [9.83, 4.97, 1.99], [4.75, 3.93, 9.05], [8.89, 3.34, 6.25], [0.42, 8.15, 6.68], [2.24, 3.39, 5.15], [1.09, 1.36, 7.89], [7.95, 0.04, 8.83], [0.16, 2.67, 0.76], [4.16, 2.31, 7.18], [7.53, 8.66, 4.52], [8.09, 4.1, 3.81], [5.01, 6.44, 10.3], [2.44, 2.7, 9.81], [3.27, 4.67, 11.18], [4.22, 8.84, 1.31], [2.51, 7.04, 11.05], [2.21, 0.46, 1.13], [5.72, 10.59, 2.9], [9.57, 9.62, 6.01], [0.82, 10.5, 5.45], [7.15, 9.45, 7.0], [8.93, 7.58, 9.18], [3.88, 4.81, 6.66], [0.07, 10.38, 8.01], [5.44, 1.05, 5.27], [6.38, 3.86, 6.98], [10.17, 8.89, 2.71], [8.41, 5.19, 8.1], [9.37, 4.18, 10.99], [8.16, 2.67, 8.56], [8.36, 10.77, 2.07], [9.05, 9.02, 0.26], [4.99, 8.6, 9.29], [2.62, 8.23, 5.42], [7.47, 1.07, 4.01], [6.5, 7.74, 2.54], [5.45, 0.11, 7.77], [2.24, 1.24, 4.15], [6.54, 1.49, 1.57], [4.41, 2.52, 0.25], [1.04, 7.94, 1.89], [10.89, 10.7, 1.04], [3.24, 11.18, 6.29], [4.42, 6.33, 1.69], [10.25, 2.38, 4.05], [8.38, 7.26, 6.62], [1.82, 9.45, 11.02], [11.12, 7.57, 10.68], [0.77, 0.37, 9.98], [9.24, 1.59, 10.62], [6.52, 1.69, 10.2], [1.56, 5.87, 5.83]], "Si": [[4.57, 0.85, 6.63], [2.27, 11.06, 5.0], [9.49, 7.66, 10.68], [9.58, 9.89, 1.53], [3.81, 3.47, 10.25], [7.03, 10.95, 7.53], [1.29, 7.97, 0.29], [1.1, 10.89, 0.25], [2.32, 4.52, 6.27], [3.85, 6.18, 0.19], [10.28, 2.84, 10.75], [7.99, 1.48, 9.59], [1.23, 7.4, 5.5], [8.0, 6.75, 8.13], [8.2, 8.74, 5.99], [9.06, 5.37, 3.42], [7.94, 3.79, 7.46], [4.84, 3.76, 7.44], [5.59, 1.34, 0.28], [4.89, 7.78, 2.3], [1.26, 2.79, 8.64], [9.36, 3.47, 4.74], [6.98, 0.31, 2.64], [11.09, 9.69, 6.54]]}}, "density": {"method": "The volume that VASP's r²SCAN+rVV10 gave after the learned potential's quench.", "known_error": "It was 4% from the measured density (root mean square) in 45 oxide glasses and dense films.", "g_per_cm3": 2.24}, "thermal_conductivity": {"method": "Calculated by the harmonic theory of Allen and Feldman, in r²SCAN+rVV10 without spin, by our plane-wave PAW DFT code. That relaxed the cell's atoms again at its volume, to 0.003 eV/Å, and found its force constants by perturbation theory, at 500 eV and Γ. They were interpolated to 4×4×4 wavevectors, with the long-ranged forces of the Born charges. A mode's diffusivity sums its couplings to the others by the heat flux, and we gave that sum's delta function a Gaussian's standard deviation of 1.5 meV, which is four spacings of the lower half of the modes. The modes have Bose–Einstein statistics, and the structure is frozen at every temperature. Anharmonicity, the long free paths of sound waves, any electrons' heat and a film's interfaces are left out.", "known_error": "It usually reads low, and it failed its check on films. For about 55 bulk oxide glasses at room temperature, it gave a median 0.8 of the measured value, and 0.65 to 1.1 for eight in ten. About a quarter of those were measured as diffusivities, which we multiplied by our own heat capacities. For 19 oxide and nitride films the median was 0.8 too, but that range was 0.5 to 1.6, and it predicted the changes between one laboratory's films no better than assuming none. In–Zn and In–Ga–Zn oxides read 0.45 to 0.75, and no oxide of Hf or Zr could be checked. Other temperatures are nearly unchecked, and the cold values can be much lower still, as Si₃N₄'s was at 100 K.", "cautions": ["Some of these results are doubtful; see the notes after them."], "at_300_k_w_per_m_k": 0.874, "along_x_y_and_z_at_300_k_w_per_m_k": [0.812, 0.899, 0.912], "by_temperature_w_per_m_k": {"100 K": 0.438, "150 K": 0.608, "200 K": 0.727, "250 K": 0.811, "300 K": 0.874, "400 K": 0.961, "500 K": 1.02, "600 K": 1.05}, "notes_on_the_results": {"cautions": ["In this cell, some interpolated modes away from Γ are imaginary, and are left out."]}}, "dielectric_response": {"method": "Perturbation theory in r²SCAN+rVV10 by our DFT code, on a shifted 2×2×2 mesh, with the ions' part from the harmonic modes at Γ. One soft mode can dominate that part in a cell.", "known_error": "These weren't themselves checked against measurements. In 356 oxide cells both constants were a median 2% above those of a method in VASP, whose static constant erred by about 25% against measured oxides. That one was 1.6 to 1.8 times too high for five of nine films with much La or Zr, and only 0.4 to 0.6 of the four highest measured constants, those of Nb₂O₅, SrTa₂O₆, LaLuO₃ and a bismuth borate.", "electronic_dielectric_constant": 2.21, "static_dielectric_constant": 4.22, "mean_born_charges_e": {"B": 2.22, "Mg": 1.96, "O": -1.61, "Si": 3.22}}, "run_times": ["r²SCAN+rVV10 relaxation, perturbation theory with a field and Allen–Feldman sums in our DFT code (100 atoms): 395 s on 16 vCPUs (AMD EPYC)."]}